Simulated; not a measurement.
{"property": "binding energies and charge levels of a defect pair", "host": "zinc-blende InP", "formula": "InP", "space_group": "F-43m", "defect": "Se on a site of P next to Sn on a site of In", "symbol": "Se_P–Sn_In", "method": "The defects' values and the gaps are calculated by DFT, and not measured. The main ones are the hybrid HSE06's, with r²SCAN's beside them where those were obtained. The program is the DFT code, a plane-wave PAW code, at 420 eV, with one mean-value k-point in each supercell. In every functional the cell is held at r²SCAN's lattice, and the host's sites and the distances between them are r²SCAN's. At each charge r²SCAN relaxed many starts in the small cell (sites, bonds made or broken, spins and random moves), and the best of those in the main cell. HSE06 then relaxed the best few at the charges that might be stable, with further starts where a carrier might settle on one atom. In the main cell the lowest states' energies add r²SCAN's change from that k-point to a 2×2×2 mesh. Charged cells have Kumagai and Oba's correction (Phys. Rev. B 89, 195205), by our own code, with the static permittivity. Band edges are the perfect crystal's in the same functional, a hybrid's from a coarse mesh plus r²SCAN's change to a fine one, and they aren't shifted to the measured gap. As a check of the size, r²SCAN's lowest structures were relaxed again in the large cell. There is no spin–orbit coupling, dispersion term or vibrational energy. Each run's spin is collinear and fixed. Open shells with no net spin were tried only on dangling bonds in a covalent crystal, or where some moments had turned over by themselves. Holes on separate anions were mostly tried only with parallel spins, so their net spin is undecided.", "known_error": "Against 60 measured levels of pairs, most of them in Si and none a deep one in an oxide, this method's HSE06 missed by 0.09 eV on average and by at most 0.42, so close levels or spins may be in the wrong order, and 14 of the 60 came out metastable or at or beyond a band's edge. Against 18 measured binding energies HSE06 missed by 0.21 eV on average and by at most 0.74, nearly always binding too strongly. Other functionals' values weren't checked against measurements. Levels in wide-gap oxides and nitrides are probably less sure, since they move with the share of exact exchange. The large cell moved about 95% of r²SCAN's levels and bindings by 0.09 eV or less, though it tends to move a layered host's further. Searching 61 defects again, with three times the random moves, found a lower state in HSE06 for 5 of them, by 0.2 to 0.5 eV, and at 7 of 183 stable charges.", "definitions": "The two parts are nearest neighbours of their kinds of site, and an interstitial lies beside its partner or on an atom beside it. A binding energy is the separate parts' energy less the pair's, so it's positive where they attract. At a fixed charge the parts share it in the cheapest way that their counted states allow, which may leave a hole (h⁺) or an electron (e⁻) to the crystal. At a given Fermi level each has its own stable charge, and electrons come and go at that level. A neutral defect is the lowest of its neutral state and its charged ones with their carriers given to the crystal, at the band's edge or self-trapped. Each charge has the lowest sites, shape and spin that were found for it, so a level may join states on unlike sites. Levels are thermodynamic. Stable charges, structures and unlabelled values are HSE06's. A level at or just beyond an edge is of a localised state, and may lie inside the real gap, above all where HSE06's is too narrow. Another functional's values are for the same charges, from its own valence band, and may lie outside its own gap. They're left out where no such state was obtained in it, or its lowest isn't counted. A state isn't counted if a carrier has over 30% of its weight spread on the far half of the atoms, so shallow, hydrogen-like levels are missing, and such a donor or acceptor shows as charged across the gap. Nor is one in which the host breaks down at an extreme charge, by joining its anions with more holes than the parts bring or by further atoms leaving their sites, though most that have a milder charge's shape do count, as do most pairs with v_O at +2. Such states weren't searched in full. A state's energy is its cell's less the perfect cell's, with its electrons exchanged at the valence band's top and no reservoir for its atoms. Its nearest atoms are in Å from its middle. An atom's moment is the spin in its share of the cell, which can be a neighbour's dangling bond's. A small v is a vacancy.", "notes_with_values_in_HSE06_unless_they_name_another_method": [], "band_gap_eV": {"HSE06": 1.35, "r2SCAN": 1.03}, "binding_energies": {"at_fixed_charge": [{"reaction": "Se_P(+1) + Sn_In(+1) → Se_P–Sn_In(+2)", "binding_eV": {"HSE06": -0.53, "r2SCAN": -0.51, "r2SCAN_in_the_large_cell": -0.51}}, {"reaction": "Se_P(+1) + Sn_In(+1) + e⁻ → Se_P–Sn_In(+1)", "binding_eV": {"HSE06": -0.42}}, {"reaction": "Se_P(+1) + Sn_In(+1) + 2 e⁻ → Se_P–Sn_In(0)", "binding_eV": {"HSE06": -0.34}}], "by_fermi_level_in_HSE06": [{"fermi_level": "the valence band's top", "reaction": "Se_P(+1) + Sn_In(+1) → Se_P–Sn_In(+2)", "binding_eV": {"HSE06": -0.53}}, {"fermi_level": "mid-gap", "reaction": "Se_P(+1) + Sn_In(+1) → Se_P–Sn_In(+2)", "binding_eV": {"HSE06": -0.53}}, {"fermi_level": "the conduction band's bottom", "reaction": "Se_P(+1) + Sn_In(+1) + 2 e⁻ → Se_P–Sn_In(0)", "binding_eV": {"HSE06": -0.34}}], "between_neutral_defects_in_HSE06": {"binding_eV": {"HSE06": -0.34}, "with_their_carriers_in_the_crystal": ["Se_P(+1)", "Sn_In(+1)"]}, "further_apart_in_r2SCAN": {"charge": 2, "about": "Some pairings beyond nearest neighbours, on the nearest pair's kinds of site, each relaxed once at its spin, with no search. A negative energy means that it's bound more strongly.", "pairings": [{"sites_apart_Å": 4.9, "energy_above_the_nearest_pair_eV": {"r2SCAN": -0.29}}]}}, "stable_charges_in_HSE06": [2, 1, 0], "charge_transition_levels": [{"transition": "(+2/+1)", "above_valence_band_eV": {"HSE06": 1.25, "r2SCAN": 0.96, "r2SCAN_in_the_large_cell": 0.95}, "below_conduction_band_in_HSE06_eV": 0.1}, {"transition": "(+1/0)", "above_valence_band_eV": {"HSE06": 1.27, "r2SCAN": 1.04, "r2SCAN_in_the_large_cell": 1.04}, "below_conduction_band_in_HSE06_eV": 0.08}], "parts_alone": {"Se_P": {"stable_charges_in_HSE06": [1], "charge_transition_levels": []}, "Sn_In": {"stable_charges_in_HSE06": [1], "charge_transition_levels": []}}, "states": [{"method": "HSE06, with r²SCAN's change to the finer mesh in its energy", "charge": 2, "stable_for_fermi_levels_eV": [0.0, 1.25], "net_spin_μB": 0, "structure": "One Se lies on a 4-fold site of P, with 1 Sn at 2.67 Å and 3 In at 2.79 Å. One Sn lies on a 4-fold site of In, with 3 P at 2.51 Å and 1 Se at 2.67 Å. Those two atoms are 2.67 Å apart.", "energy_eV": {"HSE06": -5142.17}, "of_which_Kumagai_Oba_correction_eV": 0.4, "nearest_atoms": ["Se -0.77 0.77 -0.77", "Sn 0.77 -0.77 0.77", "P 2.16 -2.16 -0.80", "P -0.80 -2.16 2.16", "P 2.16 0.80 2.16", "In -2.40 -0.81 -2.40", "In 0.81 2.40 -2.40", "In -2.40 2.40 0.81"]}, {"method": "HSE06, with r²SCAN's change to the finer mesh in its energy", "charge": 1, "stable_for_fermi_levels_eV": [1.25, 1.27], "net_spin_μB": 1, "structure": "One Se lies on a 4-fold site of P, with 3 In at 2.69 Å and 1 Sn at 2.89 Å. One Sn lies on a 4-fold site of In, with 3 P at 2.58 Å and 1 Se at 2.89 Å. Those two atoms are 2.89 Å apart. Its largest moments, in μB, are 0.25 on Sn, 0.17 on Se, 0.11 on P, 0.11 on P and 0.10 on P.", "energy_eV": {"HSE06": -5140.922}, "of_which_Kumagai_Oba_correction_eV": 0.114, "nearest_atoms": ["Se -0.84 -0.83 0.83", "Sn 0.84 0.83 -0.83", "P 2.32 -0.66 -2.33", "P 2.32 2.33 0.66", "P -0.65 2.32 -2.32", "In -2.30 -2.30 -0.88", "In -2.30 0.88 2.30", "In 0.87 -2.29 2.30"], "next_state_found": {"method": "HSE06", "higher_by_eV": {"HSE06": 0.31}, "net_spin_μB": 1, "structure": "One Se lies on a 4-fold site of P, with 3 In at 2.71 Å and 1 Sn at 3.16 Å. One Sn lies 0.80 Å from a 4-fold site of In, with 3 P at 2.53 Å and 1 Se at 3.16 Å. Those two atoms are 3.16 Å apart. Its largest moments, in μB, are 0.33 on Sn, 0.11 on P, 0.11 on P and 0.11 on P."}}, {"method": "HSE06, with r²SCAN's change to the finer mesh in its energy", "charge": 0, "stable_for_fermi_levels_eV": [1.27, 1.35], "net_spin_μB": 0, "structure": "One Se lies between the sites, with 3 In at 2.62 Å and 1 Sn at 3.32 Å. One Sn lies on a 4-fold site of In, with 3 P at 2.65 Å and 1 Se at 3.32 Å. A 4-fold site of P is empty, 1.02 Å from the Se and 2.30 Å from the Sn. Those two atoms are 3.32 Å apart.", "energy_eV": {"HSE06": -5139.654}, "of_which_Kumagai_Oba_correction_eV": 0, "nearest_atoms": ["Se -0.84 -0.83 0.83", "Sn 1.09 1.08 -1.08", "In -1.89 -1.89 -1.32", "In -1.89 1.32 1.89", "In 1.31 -1.88 1.88", "P 2.73 -0.17 -2.74", "P 2.73 2.74 0.17", "P -0.17 2.73 -2.73", "P -3.30 -0.25 3.30", "P -3.30 -3.30 0.25", "P -0.25 -3.30 3.30"], "next_state_found": {"method": "HSE06, with r²SCAN's change to the finer mesh in its energy", "higher_by_eV": {"HSE06": 0.13}, "net_spin_μB": 0, "structure": "One Se lies on a 4-fold site of P, with 3 In at 2.66 Å. One Sn lies between the sites, with 3 P at 2.59 Å and 3 In at 3.23 Å. A 4-fold site of In is empty, 2.42 Å from the Se and 1.35 Å from the Sn. Those two atoms are 3.77 Å apart."}}], "search": {"charges_tried": [-2, -1, 0, 1, 2, 3, 4], "r2SCAN_relaxations_in_the_small_cell": 319, "r2SCAN_relaxations_in_the_main_cell": 33, "HSE06_relaxations": 10}, "host_crystal": {"lattice": "relaxed in r²SCAN", "primitive_cell_Å": ["2.9536 -2.9536 0.0000", "-2.9536 0.0000 -2.9536", "2.9536 2.9536 0.0000"], "atoms_Å": ["In 0.0000 0.0000 0.0000", "P 1.4768 -1.4768 -1.4768"], "static_permittivity_in_r2SCAN_xx_yy_zz": [12.7, 12.7, 12.7], "supercells": {"small": {"atoms": 64, "nearest_image_Å": 11.8}, "main": {"atoms": 216, "nearest_image_Å": 17.7, "matrix": [[-3, -6, -3], [-3, 0, 3], [-3, 0, -3]], "k_point": [0.23, -0.23, -0.25]}, "large": {"atoms": 512, "nearest_image_Å": 23.6}}}, "run_times": ["search of many r²SCAN relaxations, four at a time, in the small cell, 11 runs (64 atoms): 710 to 1,915 s each on 16 vCPUs (AMD EPYC).", "r²SCAN relaxation, in the main cell, 35 runs: 4 to 18 s each on one H100.", "HSE06 band edges, in the primitive cell (2 atoms): 10 s on 32 vCPUs (AMD EPYC).", "r²SCAN band edges, in the primitive cell, 2 runs (2 atoms): 5 to 24 s each on 32 vCPUs (AMD EPYC).", "HSE06 relaxation, in the main cell, 11 runs: 12 to 39 s each on one H100.", "r²SCAN single point, in the main cell on 2×2×2 k-points, 16 runs: 9 to 16 s each on one H100.", "r²SCAN single point, in the main cell, 4 runs: 5 to 7 s each on one H100.", "r²SCAN relaxation, in the large cell, 4 runs: 12 to 36 s each on one H100."]}